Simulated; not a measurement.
{"material": "R-3m PtCoO₂(0001) on I4/mmm NbPd₃(112)", "family": "joints between two conductors", "design": {"substrate": "NbPd3", "film": "PtCoO2", "fit": 1}, "method": "One abrupt interface between two stoichiometric slabs in vacuum, at 0 K, with the film strained to the substrate. Indices are on the axes of each space group's standard setting. Each crystal was relaxed beforehand in r²SCAN+rVV10 in VASP. The learned potential PET-MAD ranked its faces and endings, and with D3 chose the arrangement, and but for magnetic metals and some other magnets set the film's thinning and inner displacements and each slab's far face, which DFT holds as they are. r²SCAN+rVV10 in our DFT code (PAW, 480 eV, dipole correction) relaxed up to 6 Å on each side of the interface, and the same atoms of each slab alone, for up to three pairs of endings. The values are those of the pair with the highest work of separation less the cost of its two cuts, which is the potential's less what the bare slabs gain in DFT.", "check_against_measurements": {"summary": "The works were compared with published values for 30 pairs. The 6 pairs of solid elements, whose values rest on estimated surface energies, were 0.27 J/m² off (root mean square), but the 24 of a metal on a carbide, nitride or boride, mostly measured as liquid drops and then raised by 28% (the median by which the solid metals' calculated surface energies exceed their liquids' measured surface tensions), were 1.3 J/m² too high on average, and their differences hardly beat predicting none (1.15 against 1.26 J/m²). The work functions of 41 faces, nearly all of elements, were 0.31 eV off, and 0.11 eV too low on average. Works between other compounds, and the distance, are unchecked. About a fifth of the library was added after this comparison: most of its magnets, ordered alloys and semimetals, every crystal of over 24 atoms, and those with Pr, Nd or a noble gas.", "properties": {"work of separation": {"bar": "missed, with an error in a change of 1.18 J/m², against a bar of 0.45 and 1.44 for predicting no change", "least_change_taken_as_resolved": "1.45 J/m²"}, "contact potential": {"bar": "missed, with an error in a change of 0.41 eV, against a bar of 0.30 and 0.82 for predicting no change", "least_change_taken_as_resolved": "0.45 eV"}}}, "warnings": ["Nothing tests how far the two crystals would react in time, or whether this interface could be grown. Other faces, endings or oxygen contents can give very different values."], "substrate": {"formula": "NbPd3", "space_group": "I4/mmm", "lattice_lengths_A": [3.896, 3.896, 7.995], "face": "(112)", "cells_in_the_ending": 1, "outer_planes_before_relaxing": "NbPd₃, NbPd₃ at 2.3 Å", "on_the_relaxed_bare_face": "each element's outermost atom lies at a depth of 0.0 Å for Pd and 0.3 Å for Nb", "bare_work_function_eV": 4.93}, "film": {"formula": "PtCoO2", "space_group": "R-3m", "lattice_lengths_A": [2.815, 2.815, 17.819], "face": "(0001)", "cells_in_the_ending": 1, "outer_planes_before_relaxing": "Pt, O at 2.0 Å, Co at 3.0 Å", "on_the_relaxed_bare_face": "each element's outermost atom lies at a depth of 0.0 Å for Pt, 2.1 Å for O and 3.0 Å for Co", "note": "The lattice lengths are the unstrained crystal's, and the bare levels the strained film's.", "bare_work_function_eV": 5.37}, "fit": "4 cells of PtCoO₂(0001) on 1 of NbPd₃(112), with [10-10] along [11-1], in 26.8 Å² and 56 atoms; the film is strained by −0.4% and −2.1% in the plane and +0.7% along its normal", "values": {"work_of_separation_J_per_m2": 5.89, "shortest_distance_across_A": 2.6, "contact_potential_eV": 0.43}, "standard_errors": {}, "definitions": {"work_of_separation_J_per_m2": "The energy to part the interface into two relaxed slabs, with the film still strained.", "shortest_distance_across_A": "The shortest distance between an atom of the substrate and one of the film.", "contact_potential_eV": "The film's work function less the substrate's, on the bare faces that join."}, "search": ["the learned potential PET-MAD, with D3's dispersion, relaxed 32 placings of 2 pairs of endings, and has a work of separation of 5.94 J/m² for this one", "NbPd₃ ends, before relaxing and in one cell of its face, in NbPd₃, NbPd₃ at 2.3 Å", "PtCoO₂ ends, before relaxing and in one cell of its face, in Pt, O at 2.0 Å, Co at 3.0 Å"], "other_endings": [], "bonding": "shortest distance across 2.60 Å (Pt–Nb, the film's atom first); contacts within 1.17 times their covalent radii and 0.7 Å of both atoms' shortest: Pt–Nb 11.2 per nm² at 2.60–2.70 Å, Pt–Pd 33.6 per nm² at 2.75–2.82 Å", "structure": {"cell_A": [[4.855, 0.0, 0.0], [0.0, 5.51, 0.0], [0.0, 0.0, 38.4]], "symbols": "Nb Pd Pd Pd Nb Pd Pd Pd Nb Pd Pd Pd Nb Pd Pd Pd Nb Pd Pd Pd Nb Pd Pd Pd O Co O Pt O Co O Pt O Co O Pt O Co O Pt O Co O Pt O Co O Pt O Co O Pt O Co O Pt", "substrate_atoms": 24, "positions_from_the_learned_potential_A": [[1.92, 2.76, 7.68], [1.9, 0.0, 7.45], [4.29, 1.38, 7.51], [4.29, 4.14, 7.52], [3.44, 5.51, 9.68], [3.48, 2.75, 9.77], [1.03, 4.13, 9.78], [1.03, 1.38, 9.78], [0.16, 2.76, 12.03], [0.16, -0.0, 12.03], [2.59, 1.38, 12.03], [2.59, 4.13, 12.03], [1.7, 5.51, 14.28], [1.7, 2.76, 14.27], [4.13, 4.13, 14.28], [4.13, 1.38, 14.28], [3.27, 2.75, 16.57], [3.24, 0.0, 16.53], [0.83, 1.38, 16.52], [0.83, 4.13, 16.52], [4.85, 0.0, 18.88], [4.78, 2.76, 18.77], [2.41, 4.13, 18.75], [2.41, 1.38, 18.75], [4.82, 2.76, 30.95], [4.0, 1.38, 30.07], [3.18, 0.0, 29.05], [3.19, 5.51, 27.08], [3.19, 0.0, 25.08], [4.8, 2.76, 24.1], [3.99, 1.37, 23.13], [3.98, 1.39, 21.0], [4.82, 0.0, 30.95], [4.0, 4.13, 30.07], [3.18, 2.76, 29.05], [3.19, 2.75, 27.08], [3.2, 2.76, 25.08], [4.81, 0.0, 24.11], [3.99, 4.14, 23.13], [3.98, 4.13, 21.0], [2.39, 4.13, 30.95], [1.57, 2.76, 30.07], [0.75, 1.38, 29.05], [0.76, 1.38, 27.08], [0.77, 1.38, 25.08], [2.38, 4.13, 24.1], [1.56, 2.76, 23.13], [1.6, 2.76, 21.04], [2.39, 1.38, 30.95], [1.57, 0.0, 30.07], [0.75, 4.13, 29.05], [0.76, 4.13, 27.08], [0.77, 4.13, 25.08], [2.38, 1.38, 24.1], [1.56, 0.0, 23.16], [1.54, 0.0, 21.01]], "relaxed_positions_A": [[1.92, 2.76, 7.68], [1.9, 0.0, 7.45], [4.29, 1.38, 7.51], [4.29, 4.14, 7.52], [3.44, 5.51, 9.68], [3.48, 2.75, 9.77], [1.03, 4.13, 9.78], [1.03, 1.38, 9.78], [0.16, 2.76, 12.03], [0.16, 0.0, 12.03], [2.59, 1.38, 12.03], [2.59, 4.13, 12.03], [1.72, 5.51, 14.29], [1.71, 2.76, 14.28], [4.15, 4.13, 14.28], [4.15, 1.38, 14.28], [3.3, 2.76, 16.58], [3.25, 0.0, 16.53], [0.85, 1.38, 16.54], [0.85, 4.14, 16.54], [4.87, 0.0, 18.87], [4.79, 2.76, 18.78], [2.43, 4.13, 18.75], [2.43, 1.38, 18.75], [4.82, 2.76, 30.99], [4.01, 1.38, 30.11], [3.19, 0.0, 29.09], [3.2, 5.51, 27.12], [3.2, 0.0, 25.12], [4.81, 2.76, 24.13], [4.0, 1.37, 23.16], [3.98, 1.38, 21.01], [4.82, 0.0, 30.99], [4.01, 4.14, 30.11], [3.19, 2.76, 29.09], [3.2, 2.76, 27.12], [3.21, 2.76, 25.12], [4.81, 0.0, 24.14], [4.0, 4.14, 23.16], [3.98, 4.13, 21.01], [2.4, 4.14, 30.99], [1.58, 2.76, 30.11], [0.76, 1.38, 29.09], [0.77, 1.38, 27.12], [0.77, 1.38, 25.12], [2.38, 4.14, 24.14], [1.56, 2.76, 23.15], [1.6, 2.76, 21.05], [2.4, 1.38, 30.99], [1.58, 0.0, 30.11], [0.76, 4.14, 29.09], [0.77, 4.13, 27.12], [0.77, 4.13, 25.12], [2.38, 1.38, 24.14], [1.57, 0.0, 23.18], [1.51, 0.0, 21.01]], "largest_force_eV_per_A": 0.007}, "run_times": ["structure search with the learned potential PET-MAD and D3 (56 atoms): 125 s on 16 vCPUs (AMD EPYC).", "r²SCAN+rVV10 relaxation of a slab in our DFT code, 3 runs (24 to 56 atoms): 44 to 276 s each on 16 vCPUs (AMD EPYC, Intel Xeon).", "r²SCAN+rVV10 single point of a slab in our DFT code, 3 runs (24 to 56 atoms): 22 to 165 s each on 16 vCPUs (AMD EPYC, Intel Xeon)."]}